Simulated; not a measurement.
{"formula": "Pd2AuBi2", "space_group": "P4/mbm", "property": "Bader charges", "method": {"name": "r²SCAN, with Bader's analysis of the density", "program": "our DFT code", "known_error": "In our tests on over 100 crystals, our DFT code's and VASP's mean charges of an element differed by 0.01 e in the median, and by about 0.3 e at most, in perchlorates, where our DFT code's match a calculation with all the electrons."}, "notes": ["A Bader charge is not an oxidation state: in a salt it's usually smaller, and in an alloy it also counts how the atoms share the space.", "Our own script averages the atoms' charges, and gives any maximum of the density on a bond between two like atoms of a non-metal or metalloid to those atoms.", "Electrons between the atoms, as in an electride, count as an atom's unless the density has a maximum there.", "The values leave out spin–orbit coupling."], "structure": {"cell": {"a": 7.376, "c": 3.866}, "sites": [["Pd", "4g", 0.1373, 0.6373, 0], ["Au", "2a", 0, 0, 0], ["Bi", "4h", 0.3357, 0.8357, 0.5]], "relaxed_in": "r²SCAN", "starting_structure": "a calculated one from the Alexandria database"}, "values": {"mean_charges_e": {"Pd": -0.35, "Au": -0.38, "Bi": 0.54}, "mean_basin_volumes_Å3": {"Pd": 18.1, "Au": 23.5, "Bi": 22.8}}, "ground_state": {"method": "r²SCAN", "program": "our DFT code", "energy_above_hull_meV_per_atom": 92, "magnetic_order": "none"}, "notes_on_the_results": {"notes": ["The remaining notes are on the crystal's structure and ground state.", "Spin–orbit coupling takes the ground state's density of states at the Fermi level from 0.33 to 0.43 per eV per atom."]}, "run_times": {"this_property": ["Our DFT code, r²SCAN single point with Bader charges (10 atoms, 400 k-points): 21 s on 4 vCPUs (Intel Xeon)."]}}